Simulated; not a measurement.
{"step": "CH3N(CH3)CH2CH2NCH* → CH3N(CH3)CH2CH2N* + CH*", "face": "Ni₂Al₃(10-11)", "about": "Part of a network of reactions for the thermal atomic layer deposition of Ni2Al3 on itself. The slab was cut from the crystal at rev-vdW-DF2's lattice (a = 4.023, c = 4.895 Å), and is 8.5 Å thick, with its lowest 56% of atoms held and Al outermost. In rev-vdW-DF2 it had the lowest surface energy of 27 endings of 9 low-index faces that aren't polar, each in its smallest cell, at chemical potentials midway between those of the film's equilibria with its two neighbouring solids. In rev-vdW-DF2's tests of this slab with Cl, CO and an adatom, a finer k-mesh than the energies' moved an energy of adsorption by up to 0.01 eV (0.9%), a wider cell (where the site was the same) by 0.01 eV (0.9%), and more held layers by 0.04 eV (2.9%), where the percentages are of those energies' mean size.", "method": "Plane-wave PAW DFT in our DFT code. rev-vdW-DF2 made the structures and vibrations, from starts that learned potentials proposed, and r²SCAN+rVV10, optB88-vdW and RPBE are single points on those structures. optB88-vdW is close kin to rev-vdW-DF2, so their agreement shows little, and RPBE has no dispersion, so it binds large fragments too weakly. A star marks what is adsorbed. Each fragment is alone in its cell on a clean face, where a film that grows is crowded and rough. Energies are electronic, with no zero-point energy unless they say so. The slab is Al60Ni30, with its lowest 50 atoms held, in a cell of 1.21 nm² by 25 Å, with a dipole correction. Its k-mesh is 2×2 shifted for structures and 3×3 for energies, which are extrapolated from a Gaussian smearing of 0.2 eV. Each energy had a search for lower electronic states. rev-vdW-DF2's also tested for a magnet, and the other methods have spin only where it found one. Wavenumbers are with the slab held still, so by the reduced mass the stretch of a bond to one of its atoms is too low, by up to about half where that atom is much the lighter. Reactants and products are each at their lowest found, and apart, from runs that aren't among those timed here. Atoms count as bonded within 1.22 times the sum of their covalent radii plus 0.1 Å, and hollows of different stacking aren't told apart.", "search": "The learned potential PET-MAD began 18 scans and 40 guesses with the bonds half made, and refined the lowest, which it also tried at 24 other places. Another learned potential climbed from 32 copies of the lowest tops. DFT tried 4 of the lowest paths, and a lower one may exist. Moves between sites and conformers are taken to be faster than the step. One calculator jumped between all these structures, which is the likely cause of any warning on its trajectory's energy.", "known_errors": ["Against 15 barriers of small molecules on Ru, Rh, Ir and NiAl, derived from measurements (three are those of functionals that match molecular beams, one of them RPBE), the mean absolute error was 0.41 eV (46% of the mean size) in rev-vdW-DF2, 0.50 (55%) in r²SCAN+rVV10, 0.35 (39%) in optB88-vdW and 0.16 (18%) in RPBE. On average rev-vdW-DF2 put the 7 from the gas 0.56 eV (77%) too low, the 5 splittings on the surface 0.29 eV (31%) too low and the 3 recombinations 0.28 eV (22%) too high. In rev-vdW-DF2, 29 differences between them of over 0.2 eV (0.87 on average) were 58% off, and 86% had the right sign. So rev-vdW-DF2 missed our pass mark (0.2 eV and 25%, with differences under 50% off and 85% right in sign). RPBE met it. Trends between faces are barely tested. No measured case had a halogen, a precursor or a large ligand, or was on Mo or a silicide.", "A random 162 steps were searched again on PET-MAD alone, about three times as hard and from another seed. In rev-vdW-DF2 its top was over 0.1 eV lower (about 14% of a typical barrier) in 24, and that much higher in 11. Only 10 of the lower ones were converged saddles that lead to the products, and those were at most 0.5 eV lower.", "As a test of the program alone, VASP made r²SCAN+rVV10 single points on the same structures for 1099 steps of smaller fragments without spin. Its barriers differed from our DFT code's by a mean 0.004 eV (0.6% of their mean size), and by at most 0.03."], "outcome": "The top is a saddle that was converged on DFT's forces, with a negative curvature along its mode. DFT relaxations from its two sides gave the structures before and after it. Those could stop at 0.05 eV/Å, so either may be a shelf and no true minimum.", "top_above_the_reactants_eV": {"rev-vdW-DF2": 1.3, "r²SCAN+rVV10": 1.37, "optB88-vdW": 1.25, "RPBE": 1.24, "range": "0.13 eV, 10% of their mean size (0.12 eV without RPBE)"}, "reaction_energy_eV": {"rev-vdW-DF2": -1.42, "r²SCAN+rVV10": -1.63, "optB88-vdW": -1.47, "RPBE": -1.44, "range": "0.21 eV, 14% of their mean size (0.21 eV without RPBE)", "signs": "agree"}, "rates": {"about": "By transition-state theory, at kT/h over the highest in free energy of the top and the two sides, with no tunnelling, diffusion or count of equivalent paths. Where two fragments meet, a constant is per site, and is to be multiplied by both coverages. The adsorbate's atoms vibrate harmonically on a rigid slab, with imaginary modes and those under 50 cm⁻¹ raised to that, which understates the entropy of what is loosely bound.", "°C": [200, 300, 400], "forward": {"rev-vdW-DF2_zero_point_change_to_the_top_eV": -0.08, "rev-vdW-DF2_prefactor_over_the_top_at_300_°C_per_s": "1.3e+13", "log10_rate_constant_per_s": {"rev-vdW-DF2": [0.1, 2.4, 4.1], "r²SCAN+rVV10": [-0.7, 1.8, 3.5], "optB88-vdW": [0.6, 2.8, 4.4], "RPBE": [0.7, 2.9, 4.5], "range": [1.4, 1.1, 1.0], "range_without_RPBE": [1.3, 1.0, 0.9]}}, "backward": {"rev-vdW-DF2_zero_point_change_to_the_top_eV": -0.03, "rev-vdW-DF2_prefactor_over_the_top_at_300_°C_per_s": "6.6e+12", "log10_rate_constant_per_s": {"rev-vdW-DF2": [-15.8, -10.8, -7.2], "r²SCAN+rVV10": [-18.8, -13.3, -9.4], "optB88-vdW": [-15.9, -10.8, -7.3], "RPBE": [-15.4, -10.5, -7.0], "range": [3.4, 2.8, 2.4], "range_without_RPBE": [3.0, 2.5, 2.2]}}}, "in_rev-vdW-DF2": {"apart": {"CH3N(CH3)CH2CH2NCH*": "C to 2 Al; N to 2 Al; N to 1 Al", "CH3N(CH3)CH2CH2N*": "N to 1 Al; N to 3 Al", "CH*": "C to 4 Al"}, "along_the_path": {"before": {"eV_against_the_top_on_the_structures_mesh": -1.15, "parting_C1–N3_Å": 1.51, "bonded": "C to 2 Al; N to 2 Al; N to 1 Al"}, "top": {"eV_against_the_top_on_the_structures_mesh": 0.0, "parting_C1–N3_Å": 2.2, "bonded": "C to 3 Al; N to 2 Al; N to 1 Al"}, "after": {"eV_against_the_top_on_the_structures_mesh": -1.99, "parting_C1–N3_Å": 3.26, "bonded": "C to 4 Al; N to 3 Al; N to 1 Al"}}, "at_the_top": {"bonds_to_the_slab_Å": {"C1–Al(s)": [1.95, 1.99, 2.33], "N3–Al(s)": [1.89, 1.9], "N10–Al(s)": [2.25]}, "own_bonds_Å": {"N3–C4": 1.44, "C4–C7": 1.52, "C7–N10": 1.5, "N10–C11": 1.49, "N10–C15": 1.48}, "bader_charge_e": -3.03, "bader_charges_e": {"C1": -1.68, "N3": -1.57, "C4": 0.38, "C7": 0.28, "N10": -1.08, "C11": 0.27, "C15": 0.28}, "work_function_eV": {"clean": 3.87, "with_it": 2.94}, "largest_move_of_a_slab_atom_Å": 0.37, "wavenumbers_cm-1": "285i 68 105 127 174 219 226 247 297 318 342 393 424 453 465 474 517 586 658 749 805 893 902 973 1006 1039 1077 1110 1129 1156 1203 1226 1269 1323 1350 1381 1407 1412 1419 1424 1433 1437 1451 2819 2886 2896 2902 2908 2944 2973 2991 2992 3010 3023", "structure_Å": "C1 0.00 0.00 1.02; H2 -0.04 0.09 2.12; N3 0.64 -2.07 1.40; C4 0.60 -2.43 2.80; H5 1.61 -2.63 3.19; H6 0.21 -1.59 3.41; C7 -0.33 -3.60 3.08; H8 -1.34 -3.36 2.70; H9 -0.41 -3.74 4.17; N10 0.05 -4.91 2.48; C11 -0.88 -5.92 3.05; H12 -0.67 -6.91 2.64; H13 -0.78 -5.93 4.15; H14 -1.92 -5.65 2.78; C15 1.42 -5.29 2.92; H16 1.64 -6.31 2.58; H17 1.48 -5.24 4.02; H18 2.17 -4.60 2.49; Al(s) -1.59 0.57 -0.02; Al(s) 1.20 1.13 -0.03; Al(s) -0.69 -2.02 0.07; Al(s) 1.98 -1.59 0.13; Al(s) -0.08 -5.03 0.23"}}, "run_times": ["a search for a fragment's poses with the learned potential PET-MAD (108 atoms): 666 s on 16 vCPUs (AMD EPYC).", "a search for a step's saddles with the learned potential PET-MAD (108 atoms): 1,789 s on 16 vCPUs (Intel Xeon).", "rev-vdW-DF2 search for a saddle and its ends in our DFT code, with the learned potential PET-MAD choosing the steps, 2 runs (108 atoms): 420 to 736 s each on 16 vCPUs (AMD EPYC).", "rev-vdW-DF2 relaxation of a slab in our DFT code (90 atoms): 31 s on 16 vCPUs (AMD EPYC).", "rev-vdW-DF2 single point on a slab in our DFT code, with a search for lower electronic states, 3 runs (90 to 108 atoms): 43 to 650 s each on 16 vCPUs (AMD EPYC, Intel Xeon).", "r²SCAN+rVV10 single point on a slab in our DFT code, with a search for lower electronic states, 2 runs (90 to 108 atoms): 135 to 145 s each on 16 vCPUs (AMD EPYC).", "optB88-vdW single point on a slab in our DFT code, with a search for lower electronic states, 2 runs (90 to 108 atoms): 32 to 67 s each on 16 vCPUs (AMD EPYC, Intel Xeon).", "RPBE single point on a slab in our DFT code, with a search for lower electronic states, 2 runs (90 to 108 atoms): 42 to 55 s each on 16 vCPUs (AMD EPYC).", "searches for saddles and their ends with a learned potential, and not DFT (108 atoms): 23 s on one shared H100.", "rev-vdW-DF2 force constants of an adsorbate by finite differences in our DFT code, 3 runs (108 atoms): 538 to 907 s each on 16 vCPUs (AMD EPYC, Intel Xeon)."]}